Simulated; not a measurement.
{"material": "amorphous Sc₀.₈Ta₀.₂O₁.₇ on InSb", "family": "amorphous insulators on silicon, germanium and other cubic channels", "design": {"channel": "InSb", "host": "Sc", "guest": "Ta", "share": 0.2, "nitrogen": 0}, "what": "one periodic stack of amorphous Sc₀.₈Ta₀.₂O₁.₇ and InSb(001), with two interfaces", "formula": "In48Sc53Ta13O124Sb40", "method": "A stack is periodic, with two abrupt interfaces on InSb(001), and has no native oxide, interlayer, hydrogen or fixed charge. Both of the channel's faces end in In. The insulator has just enough extra anions to take the electrons of the faces' cut bonds. The insulator was melted and quenched between the faces by the learned potential PET-MAD, with every mass set to 25 u, under restraints that keep the channel whole, its back bonds free of anions, the anions apart and the film unpolarised. Then r²SCAN relaxed it for up to about eight steps at one k-point, with the channel's inner planes held, and lined up the two sides by the potentials at their atoms. The insulator's edges are medians over 6 cells of the glass alone, which PET-MAD quenched and r²SCAN relaxed. They are from PBE0 with 1/ε∞ of exact exchange, in one snapshot of PET-MAD's zero-point and 300 K vibrations. The channel's edges are HSE06's at r²SCAN's lattice, with the valence edge raised as spin–orbit coupling raises r²SCAN's. The code is our DFT code, but for the channel's lattice and spin–orbit shift and the glass's ε∞, which are VASP's.", "check_against_measurements": {"summary": "This method failed its check, against internal photoemission from one group on 12 channels and photoemission from seven groups on silicon. Between channels, a change in the insulator's conduction edge over the channel's valence edge was 0.68 eV off (root mean square), where 0.5 was allowed and predicting no change gives 0.70. A change of insulator was 0.69 eV off for electrons, against 0.64, and 0.87 for holes, against 0.92. Without silica, both were about twice as far off as predicting no change. Against internal photoemission, the conduction edges of insulators other than silica lay 0.5 eV too low on silicon, on average, and 0.5 eV too high on germanium. Barriers for holes were 0.7 eV too high on average, and Al₂O₃'s and HfO₂'s on silicon 0.9 to 2.3 eV too high. Nine of the alloy channels weren't compared, SiGe among them. The channel's gap, which the barrier for electrons subtracts, is unchecked, as are the density, the permittivity and the bonds.", "properties": {}}, "caveats": ["The potential feels no long-range field, and it sets where the ions near the interface end up, and so the interface's dipole. Melting eight pairs again in r²SCAN moved their mean barriers by up to 0.7 eV, and the standard errors leave that out.", "A stack has a gap if r²SCAN gives it over 0.3 eV at its one k-point. The others are averaged in, and the mean is unsound if they are the majority.", "By our own rule, a cell is partly crystallised if its cations' strongest Bragg peak is over half a perfect crystal's. Glassy ones have 0.15 to 0.4 of it, and some lie between.", "The hybrid's gaps of these glasses can miss those of real films by about 2 eV either way. Silica's is 9.9 eV against a measured 8.9 (Afanas'ev and Stesmans, 2000)."], "caution": "Some of these results are doubtful; see the notes after them.", "this_stack": {"electron_barrier_ev": 3.597, "hole_barrier_ev": 2.158, "r2scan_gap_at_one_k_point_ev": 0.883}, "mean_of_all_stacks": {"electron_barrier_ev": 3.161, "hole_barrier_ev": 2.598, "percent_with_a_gap": 100.0}, "partly_crystallised": false, "strongest_bragg_peak_of_the_cations": 0.338, "mean_atom_of_the_channel_faces": {"bonds_to_insulator_anions": 2.188, "bonds_to_insulator_cations": 0.125, "bonds_along_the_face": 0.0, "share_with_under_four_bonds": 0.062}, "largest_force_left_ev_angstrom": 0.132, "quench_ps": 13.8, "structure_from_learned_potential": {"lattice_angstrom": [[13.113, 0.0, 0.0], [0.0, 13.113, 0.0], [0.0, 0.0, 36.017]], "sites_fractional": [["In", 0.0288, 0.0152, 0.4581], ["In", 0.2761, 0.2699, 0.4551], ["In", 0.0241, 0.5272, 0.4453], ["In", 0.2253, 0.7563, 0.4484], ["In", 0.4793, 0.9385, 0.4571], ["In", 0.708, 0.2241, 0.4589], ["In", 0.4808, 0.4774, 0.4525], ["In", 0.7728, 0.6991, 0.4712], ["Sb", 0.1307, 0.3699, 0.4085], ["Sb", 0.3814, 0.1115, 0.4164], ["Sb", 0.113, 0.8842, 0.4045], ["Sb", 0.3719, 0.6259, 0.4105], ["Sb", 0.6202, 0.3662, 0.4086], ["Sb", 0.8728, 0.1247, 0.4146], ["Sb", 0.6422, 0.8508, 0.4171], ["Sb", 0.8681, 0.6234, 0.4067], ["In", 0.9958, 0.2455, 0.3653], ["In", 0.2546, 0.0057, 0.3643], ["In", 0.9938, 0.7474, 0.3621], ["In", 0.2527, 0.501, 0.3641], ["In", 0.4925, 0.2406, 0.3646], ["In", 0.7474, 0.9938, 0.3678], ["In", 0.5045, 0.7493, 0.3666], ["In", 0.7447, 0.494, 0.363], ["Sb", 0.125, 0.125, 0.3186], ["Sb", 0.375, 0.375, 0.3186], ["Sb", 0.125, 0.625, 0.3186], ["Sb", 0.375, 0.875, 0.3186], ["Sb", 0.625, 0.125, 0.3186], ["Sb", 0.875, 0.375, 0.3186], ["Sb", 0.625, 0.625, 0.3186], ["Sb", 0.875, 0.875, 0.3186], ["In", 0.0, 0.0, 0.2731], ["In", 0.25, 0.25, 0.2731], ["In", 0.0, 0.5, 0.2731], ["In", 0.25, 0.75, 0.2731], ["In", 0.5, 0.0, 0.2731], ["In", 0.75, 0.25, 0.2731], ["In", 0.5, 0.5, 0.2731], ["In", 0.75, 0.75, 0.2731], ["Sb", 0.125, 0.375, 0.2275], ["Sb", 0.375, 0.125, 0.2275], ["Sb", 0.125, 0.875, 0.2275], ["Sb", 0.375, 0.625, 0.2275], ["Sb", 0.625, 0.375, 0.2275], ["Sb", 0.875, 0.125, 0.2275], ["Sb", 0.625, 0.875, 0.2275], ["Sb", 0.875, 0.625, 0.2275], ["In", 0.0, 0.25, 0.182], ["In", 0.25, 0.0, 0.182], ["In", 0.0, 0.75, 0.182], ["In", 0.25, 0.5, 0.182], ["In", 0.5, 0.25, 0.182], ["In", 0.75, 0.0, 0.182], ["In", 0.5, 0.75, 0.182], ["In", 0.75, 0.5, 0.182], ["Sb", 0.125, 0.125, 0.1365], ["Sb", 0.375, 0.375, 0.1365], ["Sb", 0.125, 0.625, 0.1365], ["Sb", 0.375, 0.875, 0.1365], ["Sb", 0.625, 0.125, 0.1365], ["Sb", 0.875, 0.375, 0.1365], ["Sb", 0.625, 0.625, 0.1365], ["Sb", 0.875, 0.875, 0.1365], ["In", 0.0002, 0.0028, 0.0909], ["In", 0.2583, 0.2437, 0.0903], ["In", 0.9979, 0.5011, 0.0914], ["In", 0.25, 0.7482, 0.0948], ["In", 0.5099, 0.9995, 0.0873], ["In", 0.7546, 0.2416, 0.0896], ["In", 0.506, 0.4973, 0.0914], ["In", 0.7375, 0.7588, 0.0901], ["Sb", 0.1244, 0.3708, 0.0483], ["Sb", 0.4045, 0.1518, 0.0424], ["Sb", 0.1287, 0.8715, 0.0512], ["Sb", 0.3766, 0.6304, 0.0502], ["Sb", 0.6341, 0.378, 0.0453], ["Sb", 0.887, 0.1288, 0.0406], ["Sb", 0.6127, 0.8626, 0.0358], ["Sb", 0.8544, 0.6146, 0.0483], ["In", 0.9932, 0.2875, 0.9952], ["In", 0.2826, 0.9943, 0.018], ["In", 0.0016, 0.7272, 0.0149], ["In", 0.2299, 0.5197, 0.01], ["In", 0.4993, 0.3148, 0.9897], ["In", 0.7877, 0.9622, 0.0061], ["In", 0.4193, 0.7665, 0.9915], ["In", 0.7776, 0.4691, 0.9964], ["O", 0.8724, 0.8961, 0.9653], ["O", 0.464, 0.6423, 0.957], ["Ta", 0.4744, 0.7001, 0.7037], ["Sc", 0.3172, 0.7437, 0.7776], ["O", 0.0153, 0.0254, 0.9351], ["O", 0.6692, 0.435, 0.6295], ["O", 0.8133, 0.9383, 0.7265], ["O", 0.2613, 0.4304, 0.6865], ["Sc", 0.7339, 0.7647, 0.5649], ["Sc", 0.4303, 0.5656, 0.5428], ["Ta", 0.1581, 0.7004, 0.9477], ["O", 0.8829, 0.3757, 0.9756], ["O", 0.9869, 0.472, 0.6905], ["Sc", 0.8086, 0.3235, 0.7524], ["Ta", 0.6576, 0.0041, 0.5354], ["O", 0.9914, 0.052, 0.7441], ["Sc", 0.2693, 0.1248, 0.6847], ["O", 0.9915, 0.1311, 0.6008], ["Sc", 0.4249, 0.9421, 0.6564], ["Sc", 0.9372, 0.8506, 0.8282], ["Sc", 0.2456, 0.3707, 0.5518], ["Sc", 0.6705, 0.9, 0.6331], ["O", 0.364, 0.84, 0.4725], ["O", 0.5888, 0.2533, 0.5014], ["O", 0.1247, 0.6373, 0.9968], ["O", 0.4004, 0.4432, 0.747], ["O", 0.696, 0.4057, 0.8699], ["Sc", 0.8664, 0.4215, 0.5158], ["Sc", 0.8852, 0.8933, 0.6729], ["Sc", 0.0817, 0.7322, 0.7721], ["O", 0.1397, 0.8611, 0.9393], ["O", 0.1353, 0.2461, 0.6859], ["Sc", 0.9274, 0.6211, 0.6782], ["Sc", 0.4602, 0.9075, 0.5705], ["Ta", 0.6276, 0.4225, 0.9144], ["Sc", 0.2943, 0.5464, 0.728], ["O", 0.8027, 0.1698, 0.7635], ["O", 0.773, 0.9122, 0.5387], ["O", 0.727, 0.0953, 0.5019], ["Sc", 0.8656, 0.6225, 0.7712], ["O", 0.9841, 0.5287, 0.5013], ["O", 0.336, 0.6409, 0.683], ["Ta", 0.4674, 0.3005, 0.5269], ["O", 0.4602, 0.8414, 0.7046], ["O", 0.2157, 0.4495, 0.6098], ["Ta", 0.6877, 0.7382, 0.8317], ["Sc", 0.7231, 0.8007, 0.7329], ["O", 0.3878, 0.0366, 0.6978], ["O", 0.5273, 0.0302, 0.7505], ["Sc", 0.9341, 0.3267, 0.6735], ["Ta", 0.4047, 0.9578, 0.7478], ["Sc", 0.0838, 0.0178, 0.6101], ["O", 0.4501, 0.8276, 0.6182], ["O", 0.0813, 0.8245, 0.7225], ["Sc", 0.7017, 0.3054, 0.6565], ["Sc", 0.0671, 0.4966, 0.5919], ["Sc", 0.8494, 0.1121, 0.6269], ["O", 0.5308, 0.2943, 0.7225], ["Sc", 0.6705, 0.5492, 0.5326], ["O", 0.8099, 0.282, 0.4992], ["O", 0.7998, 0.5753, 0.6544], ["O", 0.3067, 0.6185, 0.5175], ["O", 0.0053, 0.6065, 0.7422], ["O", 0.9469, 0.009, 0.5086], ["O", 0.9329, 0.439, 0.568], ["O", 0.9693, 0.8639, 0.8845], ["O", 0.7872, 0.3411, 0.7003], ["Sc", 0.6962, 0.2601, 0.5461], ["O", 0.8209, 0.6881, 0.7235], ["Sc", 0.5373, 0.4186, 0.6069], ["Ta", 0.8586, 0.0391, 0.7609], ["Sc", 0.9136, 0.6343, 0.5382], ["O", 0.572, 0.9987, 0.6519], ["O", 0.2874, 0.8656, 0.659], ["Sc", 0.314, 0.534, 0.6401], ["O", 0.0389, 0.3526, 0.6254], ["Sc", 0.6891, 0.6709, 0.6651], ["Sc", 0.4476, 0.8387, 0.8427], ["O", 0.0584, 0.8928, 0.5717], ["O", 0.1931, 0.0538, 0.5661], ["O", 0.5613, 0.3089, 0.5686], ["O", 0.4213, 0.0359, 0.6046], ["O", 0.3729, 0.9171, 0.9777], ["O", 0.6613, 0.742, 0.6138], ["O", 0.627, 0.1114, 0.5679], ["Sc", 0.2893, 0.7784, 0.6136], ["Sc", 0.6726, 0.4872, 0.8222], ["Sc", 0.8031, 0.4814, 0.6058], ["O", 0.1696, 0.0583, 0.7166], ["Ta", 0.9879, 0.8793, 0.9334], ["O", 0.6123, 0.6919, 0.7187], ["O", 0.9481, 0.7185, 0.8003], ["Sc", 0.0211, 0.7324, 0.6096], ["O", 0.683, 0.8032, 0.7857], ["Sc", 0.8808, 0.1465, 0.5192], ["O", 0.0065, 0.7411, 0.9555], ["Sc", 0.1724, 0.9252, 0.5349], ["O", 0.3986, 0.6976, 0.8296], ["Sc", 0.2039, 0.7758, 0.6939], ["O", 0.2898, 0.754, 0.9534], ["Ta", 0.1283, 0.1025, 0.9499], ["O", 0.5298, 0.967, 0.5145], ["O", 0.9439, 0.7645, 0.6575], ["O", 0.5419, 0.2704, 0.6444], ["Ta", 0.3884, 0.5407, 0.936], ["O", 0.9918, 0.5873, 0.6268], ["O", 0.8415, 0.3312, 0.6268], ["O", 0.7465, 0.6103, 0.8056], ["O", 0.4148, 0.6496, 0.7483], ["O", 0.9137, 0.1748, 0.6732], ["O", 0.6125, 0.6136, 0.8541], ["Sc", 0.4705, 0.5724, 0.8505], ["O", 0.6786, 0.7064, 0.5177], ["O", 0.518, 0.4726, 0.8123], ["Sc", 0.5673, 0.1282, 0.6216], ["O", 0.4217, 0.8649, 0.7894], ["O", 0.9698, 0.3166, 0.735], ["Sc", 0.0404, 0.1077, 0.6923], ["O", 0.8882, 0.7682, 0.5754], ["O", 0.804, 0.7854, 0.8516], ["O", 0.7868, 0.5406, 0.4955], ["O", 0.7821, 0.6037, 0.5696], ["O", 0.5309, 0.6458, 0.658], ["O", 0.1509, 0.0737, 0.9986], ["O", 0.4019, 0.4245, 0.9679], ["O", 0.8236, 0.1869, 0.5685], ["Sc", 0.9537, 0.2812, 0.5855], ["O", 0.3365, 0.2378, 0.7189], ["O", 0.3299, 0.8424, 0.8803], ["O", 0.5002, 0.4815, 0.9019], ["O", 0.2718, 0.8661, 0.7422], ["O", 0.5853, 0.818, 0.8564], ["Sc", 0.9236, 0.8744, 0.5364], ["O", 0.3407, 0.0655, 0.7699], ["O", 0.1426, 0.6211, 0.4605], ["O", 0.1466, 0.669, 0.8987], ["O", 0.2138, 0.2758, 0.507], ["O", 0.1612, 0.7262, 0.6371], ["Ta", 0.5175, 0.378, 0.7677], ["O", 0.3876, 0.2005, 0.5456], ["O", 0.2003, 0.7163, 0.8127], ["O", 0.0557, 0.6458, 0.5613], ["O", 0.1935, 0.2527, 0.5818], ["O", 0.3588, 0.6369, 0.6016], ["Sc", 0.2993, 0.1338, 0.5966], ["O", 0.1486, 0.0425, 0.4952], ["O", 0.2495, 0.5592, 0.9531], ["O", 0.5549, 0.5552, 0.5779], ["O", 0.4035, 0.3505, 0.4796], ["O", 0.0044, 0.987, 0.6595], ["O", 0.433, 0.4461, 0.6454], ["O", 0.8882, 0.4628, 0.7721], ["O", 0.1831, 0.7859, 0.5072], ["O", 0.9999, 0.2356, 0.5317], ["O", 0.15, 0.4754, 0.542], ["Ta", 0.0116, 0.4569, 0.7415], ["Sc", 0.1277, 0.9461, 0.7508], ["O", 0.2458, 0.0548, 0.9265], ["O", 0.3446, 0.5841, 0.8866], ["O", 0.5903, 0.3072, 0.9411], ["O", 0.7376, 0.4099, 0.5517], ["O", 0.2004, 0.0808, 0.6374], ["O", 0.7273, 0.8198, 0.6761], ["Sc", 0.5126, 0.6903, 0.6035], ["O", 0.3274, 0.2351, 0.6429], ["O", 0.8661, 0.9762, 0.8059], ["O", 0.6162, 0.9094, 0.5777], ["Sc", 0.454, 0.1665, 0.7491], ["O", 0.6694, 0.3911, 0.7752], ["Sc", 0.4263, 0.3191, 0.677], ["O", 0.9019, 0.7535, 0.5021], ["Sc", 0.1849, 0.3151, 0.6353], ["Sc", 0.2873, 0.9027, 0.9291], ["Sc", 0.1476, 0.6097, 0.5162], ["O", 0.6967, 0.5025, 0.948], ["Sc", 0.1366, 0.1665, 0.5315], ["O", 0.2116, 0.6701, 0.741], ["Sc", 0.2153, 0.3269, 0.7225], ["O", 0.5329, 0.5158, 0.5049], ["O", 0.7086, 0.1624, 0.6375], ["Sc", 0.3405, 0.7663, 0.5199], ["O", 0.4685, 0.7427, 0.5496], ["O", 0.3967, 0.4151, 0.5548], ["Sc", 0.2612, 0.7044, 0.8624], ["O", 0.0872, 0.2377, 0.9514], ["O", 0.8088, 0.9639, 0.6308], ["O", 0.4727, 0.2644, 0.7917], ["O", 0.0673, 0.8793, 0.7957], ["O", 0.3015, 0.865, 0.5631], ["O", 0.1541, 0.4423, 0.7531]]}, "structure_after_r2scan": {"lattice_angstrom": [[13.113, 0.0, 0.0], [0.0, 13.113, 0.0], [0.0, 0.0, 36.017]], "sites_fractional": [["In", 0.0241, 0.0226, 0.4576], ["In", 0.276, 0.2735, 0.4545], ["In", 0.0193, 0.5315, 0.4459], ["In", 0.2224, 0.7606, 0.4488], ["In", 0.4755, 0.943, 0.4572], ["In", 0.7036, 0.2285, 0.4604], ["In", 0.4787, 0.4807, 0.4529], ["In", 0.7662, 0.7001, 0.4713], ["Sb", 0.128, 0.3736, 0.4093], ["Sb", 0.3788, 0.1136, 0.4159], ["Sb", 0.1092, 0.8875, 0.4047], ["Sb", 0.368, 0.6274, 0.411], ["Sb", 0.6182, 0.3688, 0.409], ["Sb", 0.8702, 0.1308, 0.4144], ["Sb", 0.6383, 0.8544, 0.4173], ["Sb", 0.8654, 0.6272, 0.4064], ["In", 0.9965, 0.2474, 0.3656], ["In", 0.2529, 0.0045, 0.3645], ["In", 0.9944, 0.748, 0.3624], ["In", 0.2514, 0.5009, 0.3643], ["In", 0.4931, 0.2412, 0.3649], ["In", 0.7487, 0.9949, 0.3685], ["In", 0.5036, 0.7485, 0.3672], ["In", 0.7453, 0.4941, 0.3637], ["Sb", 0.125, 0.125, 0.3186], ["Sb", 0.375, 0.375, 0.3186], ["Sb", 0.125, 0.625, 0.3186], ["Sb", 0.375, 0.875, 0.3186], ["Sb", 0.625, 0.125, 0.3186], ["Sb", 0.875, 0.375, 0.3186], ["Sb", 0.625, 0.625, 0.3186], ["Sb", 0.875, 0.875, 0.3186], ["In", 0.0, 0.0, 0.2731], ["In", 0.25, 0.25, 0.2731], ["In", 0.0, 0.5, 0.2731], ["In", 0.25, 0.75, 0.2731], ["In", 0.5, 0.0, 0.2731], ["In", 0.75, 0.25, 0.2731], ["In", 0.5, 0.5, 0.2731], ["In", 0.75, 0.75, 0.2731], ["Sb", 0.125, 0.375, 0.2275], ["Sb", 0.375, 0.125, 0.2275], ["Sb", 0.125, 0.875, 0.2275], ["Sb", 0.375, 0.625, 0.2275], ["Sb", 0.625, 0.375, 0.2275], ["Sb", 0.875, 0.125, 0.2275], ["Sb", 0.625, 0.875, 0.2275], ["Sb", 0.875, 0.625, 0.2275], ["In", 0.0, 0.25, 0.182], ["In", 0.25, 0.0, 0.182], ["In", 0.0, 0.75, 0.182], ["In", 0.25, 0.5, 0.182], ["In", 0.5, 0.25, 0.182], ["In", 0.75, 0.0, 0.182], ["In", 0.5, 0.75, 0.182], ["In", 0.75, 0.5, 0.182], ["Sb", 0.125, 0.125, 0.1365], ["Sb", 0.375, 0.375, 0.1365], ["Sb", 0.125, 0.625, 0.1365], ["Sb", 0.375, 0.875, 0.1365], ["Sb", 0.625, 0.125, 0.1365], ["Sb", 0.875, 0.375, 0.1365], ["Sb", 0.625, 0.625, 0.1365], ["Sb", 0.875, 0.875, 0.1365], ["In", 0.9979, 0.0058, 0.0902], ["In", 0.2568, 0.2445, 0.0899], ["In", 0.9982, 0.5, 0.091], ["In", 0.2461, 0.7521, 0.0938], ["In", 0.5122, 0.9964, 0.0882], ["In", 0.7533, 0.2425, 0.0888], ["In", 0.504, 0.5004, 0.091], ["In", 0.738, 0.7572, 0.0898], ["Sb", 0.1221, 0.3693, 0.046], ["Sb", 0.4077, 0.1516, 0.0433], ["Sb", 0.1274, 0.8773, 0.0482], ["Sb", 0.3757, 0.6359, 0.0489], ["Sb", 0.6302, 0.3794, 0.0445], ["Sb", 0.886, 0.1317, 0.0385], ["Sb", 0.6094, 0.8602, 0.0353], ["Sb", 0.8536, 0.613, 0.0468], ["In", 0.9906, 0.2882, 0.9916], ["In", 0.2866, 0.9963, 0.0157], ["In", 0.9988, 0.7305, 0.0138], ["In", 0.2288, 0.523, 0.0101], ["In", 0.4893, 0.3104, 0.9905], ["In", 0.783, 0.9634, 0.0056], ["In", 0.4163, 0.7696, 0.9886], ["In", 0.7738, 0.4677, 0.9946], ["O", 0.8667, 0.891, 0.9659], ["O", 0.46, 0.6436, 0.9549], ["Ta", 0.4645, 0.7053, 0.7042], ["Sc", 0.3066, 0.7428, 0.7773], ["O", 0.012, 0.0227, 0.9413], ["O", 0.6643, 0.4378, 0.6296], ["O", 0.8062, 0.9447, 0.7277], ["O", 0.2424, 0.4269, 0.6825], ["Sc", 0.7273, 0.7724, 0.565], ["Sc", 0.4209, 0.5697, 0.5444], ["Ta", 0.1543, 0.6992, 0.9469], ["O", 0.8782, 0.3748, 0.973], ["O", 0.9694, 0.4806, 0.6899], ["Sc", 0.7889, 0.3275, 0.7534], ["Ta", 0.6526, 0.009, 0.5351], ["O", 0.9849, 0.0565, 0.7473], ["Sc", 0.2557, 0.1275, 0.6828], ["O", 0.9892, 0.1413, 0.602], ["Sc", 0.4175, 0.9506, 0.6569], ["Sc", 0.9278, 0.8501, 0.8286], ["Sc", 0.2359, 0.3811, 0.5505], ["Sc", 0.6616, 0.9069, 0.6334], ["O", 0.3618, 0.8426, 0.4713], ["O", 0.5867, 0.2613, 0.5024], ["O", 0.1217, 0.6388, 0.9967], ["O", 0.4044, 0.4479, 0.7367], ["O", 0.68, 0.3864, 0.8698], ["Sc", 0.8509, 0.4319, 0.5149], ["Sc", 0.8765, 0.9009, 0.6727], ["Sc", 0.0717, 0.7366, 0.7717], ["O", 0.1348, 0.8579, 0.9374], ["O", 0.1269, 0.2364, 0.6779], ["Sc", 0.9164, 0.6289, 0.6768], ["Sc", 0.4559, 0.9138, 0.5712], ["Ta", 0.6166, 0.4091, 0.9147], ["Sc", 0.2818, 0.5469, 0.7259], ["O", 0.7995, 0.1749, 0.7645], ["O", 0.7683, 0.9179, 0.5377], ["O", 0.7224, 0.0994, 0.5008], ["Sc", 0.8503, 0.6311, 0.7704], ["O", 0.9664, 0.5376, 0.5], ["O", 0.3255, 0.6435, 0.6822], ["Ta", 0.4605, 0.3006, 0.5271], ["O", 0.4507, 0.8469, 0.7056], ["O", 0.2101, 0.4581, 0.606], ["Ta", 0.6972, 0.7182, 0.8338], ["Sc", 0.7179, 0.8052, 0.7326], ["O", 0.3774, 0.0431, 0.6994], ["O", 0.5044, 0.0398, 0.7565], ["Sc", 0.9349, 0.3327, 0.671], ["Ta", 0.3888, 0.9601, 0.7484], ["Sc", 0.0797, 0.0242, 0.6101], ["O", 0.4462, 0.8348, 0.6188], ["O", 0.0725, 0.8319, 0.7232], ["Sc", 0.6995, 0.3105, 0.657], ["Sc", 0.0589, 0.5039, 0.5905], ["Sc", 0.8457, 0.1174, 0.6269], ["O", 0.5142, 0.2815, 0.7247], ["Sc", 0.6587, 0.5567, 0.5327], ["O", 0.8058, 0.288, 0.4997], ["O", 0.7911, 0.5847, 0.6512], ["O", 0.3004, 0.6266, 0.5182], ["O", 0.9923, 0.6142, 0.742], ["O", 0.9422, 0.0138, 0.5075], ["O", 0.924, 0.447, 0.5668], ["O", 0.9632, 0.8748, 0.8845], ["O", 0.788, 0.3455, 0.7013], ["Sc", 0.6897, 0.2654, 0.5478], ["O", 0.8081, 0.6876, 0.7193], ["Sc", 0.5308, 0.4186, 0.6088], ["Ta", 0.8518, 0.0422, 0.763], ["Sc", 0.9092, 0.6432, 0.5391], ["O", 0.565, 0.0074, 0.6525], ["O", 0.2854, 0.8662, 0.6605], ["Sc", 0.3052, 0.5388, 0.6391], ["O", 0.0354, 0.3619, 0.6235], ["Sc", 0.6823, 0.6779, 0.6661], ["Sc", 0.4459, 0.8321, 0.8406], ["O", 0.0525, 0.901, 0.5715], ["O", 0.1868, 0.0609, 0.5648], ["O", 0.5509, 0.3077, 0.5701], ["O", 0.4203, 0.0419, 0.6039], ["O", 0.3718, 0.9211, 0.9738], ["O", 0.655, 0.7472, 0.6143], ["O", 0.6231, 0.1156, 0.5678], ["Sc", 0.2846, 0.7848, 0.6142], ["Sc", 0.6611, 0.4738, 0.8238], ["Sc", 0.7953, 0.4878, 0.6047], ["O", 0.1558, 0.0547, 0.7132], ["Ta", 0.9826, 0.879, 0.9337], ["O", 0.6014, 0.7035, 0.7205], ["O", 0.9394, 0.7191, 0.8002], ["Sc", 0.0149, 0.7412, 0.6094], ["O", 0.7285, 0.7686, 0.7857], ["Sc", 0.8768, 0.1523, 0.519], ["O", 0.0023, 0.7389, 0.9545], ["Sc", 0.1675, 0.9322, 0.5349], ["O", 0.3915, 0.6929, 0.8287], ["Sc", 0.1944, 0.7805, 0.6941], ["O", 0.2858, 0.7563, 0.9521], ["Ta", 0.1267, 0.1051, 0.9484], ["O", 0.5254, 0.9717, 0.5137], ["O", 0.9364, 0.7734, 0.6568], ["O", 0.536, 0.2789, 0.6468], ["Ta", 0.3843, 0.5397, 0.9358], ["O", 0.9861, 0.5956, 0.6261], ["O", 0.838, 0.3379, 0.6262], ["O", 0.7538, 0.5849, 0.8107], ["O", 0.4031, 0.6507, 0.7476], ["O", 0.9015, 0.1831, 0.6739], ["O", 0.6081, 0.6028, 0.8548], ["Sc", 0.463, 0.5683, 0.8504], ["O", 0.6725, 0.7139, 0.5178], ["O", 0.5057, 0.4721, 0.8105], ["Sc", 0.5611, 0.1379, 0.6221], ["O", 0.4118, 0.8632, 0.789], ["O", 0.013, 0.3202, 0.7289], ["Sc", 0.0257, 0.1144, 0.6945], ["O", 0.8828, 0.7751, 0.5749], ["O", 0.804, 0.7676, 0.8586], ["O", 0.7623, 0.5392, 0.4913], ["O", 0.776, 0.6096, 0.5677], ["O", 0.5238, 0.6513, 0.6591], ["O", 0.165, 0.0879, 0.9966], ["O", 0.3976, 0.4259, 0.9692], ["O", 0.8201, 0.1928, 0.5683], ["Sc", 0.9488, 0.2874, 0.5844], ["O", 0.3092, 0.2438, 0.7197], ["O", 0.3277, 0.8386, 0.8785], ["O", 0.4928, 0.4752, 0.9021], ["O", 0.2605, 0.8657, 0.7428], ["O", 0.5887, 0.8088, 0.8463], ["Sc", 0.9177, 0.88, 0.5355], ["O", 0.3097, 0.0595, 0.7698], ["O", 0.1371, 0.6266, 0.4604], ["O", 0.1426, 0.6656, 0.8982], ["O", 0.2104, 0.285, 0.5054], ["O", 0.1539, 0.7366, 0.6364], ["Ta", 0.5015, 0.3775, 0.7658], ["O", 0.3827, 0.1955, 0.5423], ["O", 0.1914, 0.7174, 0.8127], ["O", 0.0512, 0.6549, 0.5608], ["O", 0.1926, 0.2584, 0.5804], ["O", 0.3528, 0.6427, 0.6014], ["Sc", 0.2964, 0.1366, 0.5957], ["O", 0.1451, 0.049, 0.4937], ["O", 0.2451, 0.5597, 0.9528], ["O", 0.5459, 0.5581, 0.5786], ["O", 0.4045, 0.3508, 0.4779], ["O", 0.9919, 0.9989, 0.6588], ["O", 0.4216, 0.4486, 0.6453], ["O", 0.8818, 0.4543, 0.7684], ["O", 0.1796, 0.7938, 0.5066], ["O", 0.9973, 0.2376, 0.5315], ["O", 0.1372, 0.4827, 0.5393], ["Ta", 0.0054, 0.4659, 0.74], ["Sc", 0.1226, 0.9522, 0.7524], ["O", 0.2357, 0.053, 0.9216], ["O", 0.3395, 0.5817, 0.8866], ["O", 0.5762, 0.2958, 0.9418], ["O", 0.7265, 0.417, 0.5518], ["O", 0.2095, 0.0663, 0.6346], ["O", 0.7203, 0.8279, 0.6764], ["Sc", 0.5075, 0.6953, 0.6041], ["O", 0.3214, 0.2372, 0.6424], ["O", 0.8535, 0.9762, 0.8076], ["O", 0.6124, 0.9137, 0.5772], ["Sc", 0.4208, 0.1703, 0.7518], ["O", 0.6543, 0.385, 0.7744], ["Sc", 0.4116, 0.3253, 0.6793], ["O", 0.8951, 0.7585, 0.5014], ["Sc", 0.1835, 0.3239, 0.6333], ["Sc", 0.2822, 0.9033, 0.9261], ["Sc", 0.1439, 0.6203, 0.5163], ["O", 0.6891, 0.4906, 0.9465], ["Sc", 0.1355, 0.1736, 0.5304], ["O", 0.2011, 0.6733, 0.7399], ["Sc", 0.1804, 0.3268, 0.7194], ["O", 0.5215, 0.5281, 0.5048], ["O", 0.7037, 0.1716, 0.6353], ["Sc", 0.3378, 0.7737, 0.5202], ["O", 0.4636, 0.7494, 0.5506], ["O", 0.3881, 0.4162, 0.5524], ["Sc", 0.2558, 0.7022, 0.8617], ["O", 0.0815, 0.2393, 0.9472], ["O", 0.7996, 0.9703, 0.6304], ["O", 0.4375, 0.276, 0.7916], ["O", 0.0552, 0.8812, 0.7964], ["O", 0.2975, 0.8724, 0.5629], ["O", 0.1519, 0.4606, 0.7495]]}, "definitions": "The barrier for holes is the channel's valence edge less the insulator's, and that for electrons is the insulator's conduction edge less the channel's. By our own rule, the glass's valence edge passes over one filled level for every 20 anions, which in oxides usually puts it 0.2 to 0.7 eV under the highest, and with nitrogen can put it further. Its conduction edge passes over up to as many empty levels that are spread over fewer than ten atoms.", "notes_on_the_results": {"caveats": ["The channel has next to no gap in this calculation, and any that the real one has would lower the barrier for electrons."]}, "run_times": ["r²SCAN and HSE06 on the channel's crystal in our DFT code (8 atoms): 59 s on 16 vCPUs (AMD EPYC).", "melt, quench and vibrations of the glass with PET-MAD, 6 runs (108 atoms): 968 to 3,310 s each on 4 vCPUs (AMD EPYC, Intel Xeon).", "r²SCAN relaxation of the glass in our DFT code, 6 runs (108 atoms): 245 to 1,300 s each on 16 vCPUs (AMD EPYC, Intel Xeon).", "levels of the glass in our DFT code, once with HSE06 and twice with dielectric-dependent PBE0, 6 runs (108 atoms): 256 to 630 s each on 16 vCPUs (AMD EPYC, Intel Xeon).", "melt and quench of the insulator on the channel with PET-MAD, 10 runs (278 atoms): 1,258 to 1,585 s each on 16 vCPUs (AMD EPYC).", "r²SCAN relaxation of the stack in our DFT code, 10 runs (278 atoms): 503 to 849 s each on 16 vCPUs (AMD EPYC, Intel Xeon)."]}